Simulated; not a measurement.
{"series": "Loss of CF3 from Se(CF3)Z as a radical, in the gas", "what_changes": "the ligand Z, which stays", "about": "These values are gathered from the members' own records, and the series may have further members that aren't given here. A pair of members is compared in the methods that have both. The methods disagree on it if two put it in opposite orders, each by more than any stated margin, and it's otherwise too close to tell if one is within that margin. Signs are counted likewise. A percentage is null where the mean size is within the margin. Agreement between methods doesn't show that they're right.", "quantities": [{"quantity": "the reaction's enthalpy at 298 K, in kJ/mol", "methods_and_checks": ["Single points, in Gaussian bases, on PBE0-D3(BJ) structures, with shared vibrational and spin–orbit terms. CCSD(T) is in a triple-zeta basis, with MP2's correction to quadruple zeta. A member may never have been made. The check that follows covers only the members that are marked as within it. On 36 measured main-group bond enthalpies (nearly all to H, halogens or alkyls, and none of them to Ga or In), ωB97M-V is off by a mean of 10 kJ/mol (3.1%), and passes the marks that were set beforehand."], "members": [{"member": "SeH(CF3) (Z = H)", "note": "It's within the check.", "ωB97M-V": 268.8, "PBE0-D3(BJ)": 258.7, "r²SCAN-D4": 254.2, "ωB97M(2)": 272.4, "CCSD(T)": 267.6}, {"member": "SeMe(CF3) (Z = Me)", "note": "It's within the check.", "ωB97M-V": 271.4, "PBE0-D3(BJ)": 258.6, "r²SCAN-D4": 254.7, "ωB97M(2)": 275.5, "CCSD(T)": 271.2}, {"member": "Se(CF3)2 (Z = CF3, trifluoromethyl)", "note": "It's within the check.", "ωB97M-V": 263.5, "PBE0-D3(BJ)": 251.8, "r²SCAN-D4": 249.8, "ωB97M(2)": 267.5, "CCSD(T)": 262.6}, {"member": "Se(CF3)Cl (Z = Cl)", "note": "It's within the check.", "ωB97M-V": 247.7, "PBE0-D3(BJ)": 234.9, "r²SCAN-D4": 231.0, "ωB97M(2)": 250.7, "CCSD(T)": 246.6}], "agreement": {"margin": 4.0, "all methods": {"on_each_member's_sign": {"agree": 4, "disagree": 0}, "on_each_pair's_order": {"agree": 5, "disagree": 0, "too_close_to_tell": 1}}, "PBE0-D3(BJ) against ωB97M-V": {"on_each_member's_sign": {"agree": 4, "disagree": 0}, "on_each_pair's_order": {"agree": 5, "disagree": 0, "too_close_to_tell": 1}, "mean_difference": -11.8, "mean_absolute_difference_as_percent_of_the_mean_size": 4.5, "mean_absolute_difference_in_changes_between_members_as_percent_of_their_mean_size": 12.0}, "r²SCAN-D4 against ωB97M-V": {"on_each_member's_sign": {"agree": 4, "disagree": 0}, "on_each_pair's_order": {"agree": 5, "disagree": 0, "too_close_to_tell": 1}, "mean_difference": -15.4, "mean_absolute_difference_as_percent_of_the_mean_size": 5.9, "mean_absolute_difference_in_changes_between_members_as_percent_of_their_mean_size": 14.5}, "ωB97M(2) against ωB97M-V": {"on_each_member's_sign": {"agree": 4, "disagree": 0}, "on_each_pair's_order": {"agree": 5, "disagree": 0, "too_close_to_tell": 1}, "mean_difference": 3.67, "mean_absolute_difference_as_percent_of_the_mean_size": 1.4, "mean_absolute_difference_in_changes_between_members_as_percent_of_their_mean_size": 4.8}, "CCSD(T) against ωB97M-V": {"on_each_member's_sign": {"agree": 4, "disagree": 0}, "on_each_pair's_order": {"agree": 5, "disagree": 0, "too_close_to_tell": 1}, "mean_difference": -0.85, "mean_absolute_difference_as_percent_of_the_mean_size": 0.3, "mean_absolute_difference_in_changes_between_members_as_percent_of_their_mean_size": 4.2}}}, {"quantity": "the length of the bond that breaks, in Å", "methods_and_checks": ["Relaxed in PBE0-D3(BJ), in the DFT code. On 33 measured gas-phase bond lengths, PBE0-D3(BJ) is off by a mean of 0.009 Å (0.5%), and passes the marks that were set beforehand."], "members": [{"member": "SeH(CF3) (Z = H)", "PBE0-D3(BJ)": 1.957}, {"member": "SeMe(CF3) (Z = Me)", "PBE0-D3(BJ)": 1.949}, {"member": "Se(CF3)2 (Z = CF3, trifluoromethyl)", "PBE0-D3(BJ)": 1.967}, {"member": "Se(CF3)Cl (Z = Cl)", "PBE0-D3(BJ)": 1.968}]}]}